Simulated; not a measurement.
{"formula": "Y2As", "space_group": "Cmcm", "property": "optical response and colour of a metal", "method": {"name": "r²SCAN+rVV10", "program": "dft", "known_error": "In our tests on 21 metals, its reflectance near 633 nm missed the measured one by 4 percentage points in the median, but by 19 to 28 in copper, TiN and AuAl₂, and in an earlier test by 38 in VN."}, "notes": ["The spectrum is that of independent particles, without local fields or spin–orbit coupling. The free electrons' damping isn't calculated, but taken as 0.1 eV. The transitions between bands are smeared by 0.1 eV, and their lifetimes, which would smooth peaks and dips, are left out.", "A reflectance is a flat surface's at normal incidence, and the colour is that of its mirror reflection in daylight. They and ε are means over polarisations. The film is free-standing and has that mean ε, and the sunlight is AM1.5G. The sphere is far smaller than the wavelength, and a value for a range is a mean over photon energy. The dip is the lowest clear local minimum from 390 to 750 nm, and its place is only rough.", "These are the figures of the magnetic order that is given, and can change much with that order. The plasma energy and colour can be far off if the moments are false.", "The lowest plasmon is taken as the first energy at which ε₁ rises through zero with an ε₂ under 2, or under 5 if that zero is sharp. The strongest peak of energy loss can lie far higher. Over 8 eV ε₁ often grazes zero, so the plasmon can be many eV wide, and another zero could have counted. Its energy hasn't been tested against measurement."], "caution": "The crystal's structure or ground state is in some doubt; see the notes after the results.", "structure": {"cell": {"a": 3.932, "b": 12.934, "c": 6.012}, "sites": [["Y", "4a", 0, 0, 0], ["Y", "4c", 0, 0.2919, 0.25], ["As", "4c", 0, 0.6316, 0.25]], "relaxed_in": "r²SCAN+rVV10", "starting_structure": "a calculated one from the Alexandria database"}, "values": {"unscreened_plasma_energy_of_free_electrons_eV": 3.07, "least_unscreened_plasma_energy_over_polarisations_eV": 2.27, "polarisation_of_plasmon_and_onset": "along c", "lowest_plasmon_eV": 14.65, "interband_onset_eV": null, "reflectance_percent": {"450 nm": 30, "550 nm": 39, "633 nm": 42, "650 nm": 43}, "permittivity_at_633_nm": {"ε1": 0.86, "ε2": 11}, "dip_in_reflectance": {"wavelength_nm": 480, "reflectance_percent": 29}, "interband_ε2": {"0.5 eV": 30, "0.75 eV": 31, "1 eV": 25, "1.25 eV": 20, "1.5 eV": 14, "2 eV": 11, "3 eV": 8.6, "5 eV": 7.7}, "colour_CIELAB": {"L*": 68, "a*": 3, "b*": 11, "C*": 11}, "sunlight_absorbed_by_an_opaque_piece_percent": 53, "daylight_through_a_10_nm_film_percent": 46, "width_of_hyperbolic_range_eV": 0.0, "absorption_of_a_small_sphere_in_water_um2_per_um3": {"400 to 700 nm": 18, "700 to 1350 nm": 8.7}, "mean_interband_ε2_from_800_to_2500_nm": 24}, "ground_state": {"method": "r²SCAN+rVV10", "program": "dft", "energy_above_hull_meV_per_atom": 124, "magnetic_order": "ferromagnetic"}, "notes_on_the_results": {"notes": ["The free electrons' plasma energy is 3.07 eV (3.0 along a, 2.3 along b and 3.8 along c). The plasmon is given for light polarised along c, where the crystal conducts best. That polarisation's ε₁ first rises through zero at 2.15 eV, but with an ε₂ of 8.6 that is too damped to count as a plasmon. The lowest zero that is sharp, or has little loss, is the plasmon at 14.65 eV.", "Up to 8 eV, the mean ε₂ of the transitions between bands has a local peak of 12 at 3.5 eV. For light polarised along c, the ε₂ of the transitions between bands is already over 1 at 0.3 eV, the lowest energy that is looked at, so no onset is given. A clear window, in which it stays under 1 just above the plasmon, is looked for only where the plasmon lies under 5 eV.", "At 633 nm, by axis, ε is 3.8 + 8.3i along a, 0.23 + 15i along b and −1.5 + 9.4i along c. Depending on the polarisation, it reflects 33% along a, 49% along b and 45% along c, a contrast of 16 points.", "Between 0.5 and 5 eV, a small sphere of it in water absorbs with its most prominent peak at 2.32 eV, where its cross-section for each volume is 24 μm² per μm³ and ε is −1.1 + 6.4i for the polarisation that absorbs most. By 5 eV that cross-section has risen further, to 52. The sphere's plasmon needs ε₁ near −3.5 and a small ε₂.", "From 1.48 eV to 2.37 eV, ε₁ is negative for one polarisation and positive for another, and that is the widest of several such stretches. But to count as hyperbolic it has to be larger in size than ε₂ in both, and no such range is 0.05 eV wide. Within that stretch it comes nearest at 2.20 eV, where ε is 4.8 + 8.1i along a, −3.7 + 9.3i along b and 0.18 + 8.4i along c.", "The remaining notes are on the crystal's structure and ground state.", "DFT often gives a metal weak moments that the real one lacks, so this one's may not be real."]}, "run_times": {"this_property": ["r²SCAN+rVV10 single point with independent-particle optics (6 atoms, 640 k-points, 102 bands, k·p interpolation between the k-points, spin-polarised): 61 s on 16 vCPUs (Intel Xeon)."]}}